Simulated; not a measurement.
{"formula": "PtAg3Au4", "space_group": "Immm", "property": "plasma frequency and Fermi velocity", "method": {"name": "r²SCAN", "program": "The DFT code and BoltzTraP2 26.3.1", "known_error": "In our tests on 28 metals, its plasma frequencies missed the measured ones by 13% in the median and were mostly too high, most of all in the magnets Fe and FeSn, at 1.7 and 2.6 times the measured."}, "notes": ["BoltzTraP2 interpolated the bands from 278 irreducible k-points. The sums over the Fermi surface are at 300 K, without spin–orbit coupling. The plasma frequency is Drude's, unscreened. All electrons are taken to have one mean free path λ, which isn't calculated. Correlations that make electrons heavier are left out."], "values": {"plasma_frequency_eV": 6.47, "rms_fermi_velocity_1e5_m_per_s": 10.3, "resistivity_times_mean_free_path_1e-16_ohm_m2": 12.7, "lowest_plasma_frequency_eV": 5.79, "highest_plasma_frequency_eV": 6.81, "resistivity_times_mean_free_path_along_best_axis_1e-16_ohm_m2": 10.7, "resistivity_times_mean_free_path_along_worst_axis_1e-16_ohm_m2": 16.4}, "structure": {"cell": {"a": 2.946, "b": 4.821, "c": 19.46}, "sites": [["Pt", "2a", 0, 0, 0], ["Ag", "2c", 0.5, 0.5, 0], ["Ag", "4i", 0, 0, 0.2432], ["Au", "4j", 0.5, 0, 0.1196], ["Au", "4j", 0.5, 0, 0.3694]], "relaxed_in": "r²SCAN", "starting_structure": "a calculated one from the Alexandria database"}, "ground_state": {"method": "r²SCAN", "program": "dft", "energy_above_hull_meV_per_atom": 60, "magnetic_order": "none"}, "notes_on_the_results": {"notes": ["The plasma frequency is 6.81 eV along a, 6.75 along b and 5.79 along c, with a root mean square of 6.47. On their own k-mesh, these sums have 0.26 states per eV and atom at the Fermi level.", "The resistivity times λ is 10.7 × 10⁻¹⁶ Ω m² along a, 12.3 along b and 16.4 along c, with a harmonic mean of 12.7."]}, "run_times": {"this_property": ["r²SCAN single point with band energies (8 atoms, 400 k-points, bands at 98 k-points): 40 s on 4 vCPUs (Intel Xeon).", "r²SCAN single point with band energies, 2 runs (8 atoms, 400 k-points): 18 s (bands at 278 k-points) and 25 s (bands at 320 k-points) on 16 vCPUs (Intel Xeon).", "BoltzTraP2, band interpolation and Boltzmann transport, 2 runs (8 atoms, 8 bands): 16 s (98 irreducible k-points) and 19 s (278 irreducible k-points) on 4 vCPUs (AMD EPYC).", "Together these used 16 vCPU-minutes."]}}